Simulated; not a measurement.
{"formula": "NiRhPd", "space_group": "Cm", "property": "magnetocrystalline anisotropy and orbital moments", "method": {"name": "r²SCAN with spin–orbit coupling, in the projected form, by second variation, summed by tetrahedra, without the spins' canting", "program": "dft", "known_error": "On 20 ferromagnetic metals in our tests, given their measured structures and orders, it had the measured easy direction for 16 and the anisotropy constant within a factor of two for 10, but another order can reverse its sign. r²SCAN has no unique form for spins that can tilt. On 60 random magnets with small cells, in the DFT code but with smearing, older PAW data and coarser k-meshes, the spin–orbit part in its multicollinear form, which we trust less, differed from the projected form's by a median of 21%, and had the other sign for 6."}, "notes": ["The anisotropy field is 2K/M, the magnetic hardness is √(K/μ₀M²), and the bound on the energy product is for a coercivity as large as that field.", "The anisotropy is for 0 K, and includes the dipolar energy. We haven't tested the orbital moments against measurements.", "An element's sites are numbered as they come in the structure.", "The remaining notes are on the crystal's structure and ground state.", "r²SCAN can give a metal moments that are too large, or that the real one lacks, and can choose the wrong order."], "caution": "The crystal's structure or ground state is in some doubt; see the notes after the results.", "structure": {"cell": {"a": 8.835, "b": 2.68, "c": 7.423, "beta": 114.94}, "sites": [["Ni", "2a", 0, 0, 0], ["Ni", "2a", 0.3463, 0, 0.1648], ["Rh", "2a", 0.0017, 0, 0.4793], ["Rh", "2a", 0.6677, 0, 0.3054], ["Pd", "2a", 0.3389, 0, 0.6638], ["Pd", "2a", 0.6731, 0, 0.8476]], "relaxed_in": "r²SCAN", "starting_structure": "a calculated one from the Alexandria database"}, "values": {"anisotropy_constant_MJ_per_m3": 2.17, "anisotropy_energy_meV_per_magnetic_atom": 0.27, "easy_axis": "[0.65 0 1]", "hard_axis": "b", "direction_is_clear_of_the_k_point_error": true, "anisotropy_field_T": 8.8, "magnetic_hardness_parameter": 2.65, "bound_on_the_energy_product_kJ_per_m3": 77, "spin_magnetisation_T": 0.62, "orbital_moments_μB": {"spins along [0.65 0 1]": {"Ni1": 0.081, "Ni2": 0.071, "Rh1": 0.056, "Rh2": 0.06, "Pd1": 0.026, "Pd2": 0.035}, "spins along [1 0 −0.62]": {"Ni1": 0.07, "Ni2": 0.068, "Rh1": 0.063, "Rh2": 0.063, "Pd1": 0.028, "Pd2": 0.036}}}, "ground_state": {"method": "r²SCAN", "program": "dft", "energy_above_hull_meV_per_atom": 49, "magnetic_order": "ferromagnetic"}, "notes_on_the_results": {"notes": ["Spin–orbit coupling is added to the collinear state by second variation. In r²SCAN the spin moments within atomic spheres are Ni1 1.06, Ni2 1.00, Rh1 0.86, Rh2 0.92, Pd1 0.30, Pd2 0.33 μB. The magnetic atoms are taken to be those of Ni1, Ni2, Rh1 and Rh2.", "The easiest direction is [0.65 0 1]. Spins along [1 0 −0.62] cost 0.270 meV per magnetic atom more, and along b, the hardest, 0.312. The barrier between the first two is K = 2.17 MJ/m³, to within about 0.10 from the k-points and how they are summed.", "In meV per magnetic atom, the energy along [1 0 −0.62] less that along [0.65 0 1] is made of +0.250 from spin–orbit coupling in second variation with smearing, +0.022 from removing the smearing and −0.002 from the dipolar fields between the atoms (without a sample's shape). Half the change in each element's spin–orbit energy is Ni +0.044, Rh +0.197, Pd −0.002. That splits what two elements cause together equally between them, and would add up to the first part if second order were exact.", "Orbital moments are means over a site's atoms, projected on orthogonalised (Löwdin) atomic orbitals, in second variation, and positive where parallel to the atom's spin.", "The dipolar part is summed over the spin density of the run without spin–orbit coupling. It leaves out each atom's field on itself, taking an atom to be all the points that lie nearest to it.", "In its projected form, r²SCAN sees the spin density only along the direction that is being tested, so a tilt of the spins away from that direction has no exchange field. Symmetry lets the spins cant when they lie along some of these directions. The projected form leaves out the energy of that canting, which can exceed the whole anisotropy, and reverse its sign.", "The finest k-mesh has 14,175 points. The directions' energies are summed on it by tetrahedra, which have no smearing but converge more slowly with the k-mesh. The density, the spin and orbital moments and the elements' shares have a Gaussian smearing of 0.1 eV. The PAW data and the cutoff, of 528 eV, are the defaults of the DFT code.", "The remaining notes are on the crystal's structure and ground state.", "The ground state leaves out spin–orbit coupling, which is strong on Rh, and can change or remove the moments, and with them the order and any gap."]}, "run_times": {"this_property": ["r²SCAN single point (6 atoms, 525 k-points, spin-polarised): 34 s on 8 vCPUs (Intel Xeon).", "NumPy and SciPy, dipolar sum over the spin density: 2 s on 8 vCPUs (Intel Xeon).", "r²SCAN single point with force-theorem magnetic anisotropy, continued from the converged state, 2 runs (6 atoms, 525 k-points, spin-polarised): 4.2 min (4,200-point k-mesh for the non-self-consistent bands) and 11 min (14,175-point k-mesh for the non-self-consistent bands) on 8 vCPUs (Intel Xeon).", "Together these used 2.1 vCPU-hours."]}}